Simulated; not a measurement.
{"formula": "PdTiO4", "space_group": "I4_1md", "property": "doping limits", "method": {"name": "r²SCAN supercells of the charged native defects, at one k-point, corrected for their size, and set against HSE06's band edges", "program": "VASP 6.6.1, with our DFT code for the band edges and the permittivity, and pydefect 0.10.1 for the correction", "known_error": "Where two crystals' limits differed by 0.75 eV or more, the one with the lower value had reached the higher measured carrier density in 26 of 26 p-type pairs, mostly against three oxides, and 36 of 47 n-type ones, and in wide gaps the limits can be too hopeful by 0.7 eV or more."}, "notes": ["The limits are from vacancies of Pd, Ti and O; interstitial Pd, Ti and O; the antisites O on Pd, O on Ti, Pd on O and Ti on O. Net charges are in brackets, with any spin. With its electrons paired, each is taken at its usual charges, or, if it has none, at growing charges of both signs, up to one that is too great for it, and beyond 4 only as far as its ions' full charges lead. Unpaired electrons are tried where one of those states has a level for them. A listed state needn't be the defect's stable one anywhere in the gap, and at a high charge may include carriers that the host traps beside it. The supercell has 96 atoms, and its images lie 11.0 Å apart. There, at one mean-value k-point, away from Γ, VASP relaxed 70 defect structures with PBEsol, and then, with r²SCAN, each defect's best at each charge that it held. A relaxation stops, often at its first step in the second functional, once it is predicted to gain under 4 meV more in the first or 8 meV in the second, and that gain is counted. One that runs out of steps may have up to 50 meV left. The size correction (after Kumagai and Oba) uses a static permittivity of 30 to 51 by axis.", "A limit is the Fermi level at which the first of these native defects costs nothing, and says nothing of whether a dopant dissolves or is shallow."], "caution": "Some of these results are doubtful; see the notes after them.", "structure": {"cell": {"a": 6.477, "c": 6.044}, "sites": [["Pd", "4a", 0, 0, 0], ["Ti", "4a", 0, 0, 0.4919], ["O", "8b", 0, 0.305, 0.5038], ["O", "8b", 0, 0.306, 0.99]], "relaxed_in": "r²SCAN", "starting_structure": "a calculated one from the Alexandria database"}, "values": {"host_band_gap_eV": 2.16, "p_type_limit_above_valence_band_eV": 0.72, "n_type_limit_below_conduction_band_eV": -0.16, "growth_for_these_limits": "the one that needs the least gas", "are_only_lower_bounds": true}, "ground_state": {"method": "r²SCAN", "program": "our DFT code", "energy_above_hull_meV_per_atom": 27, "magnetic_order": "none"}, "notes_on_the_results": {"notes": ["Aligned by the mean electrostatic potential, HSE06's valence-band top lies 0.95 eV below r²SCAN's, and its conduction-band bottom 0.40 eV above r²SCAN's, whose gap is 0.81 eV with the supercell's settings. The chemical potentials are bounded by the crystal's competing phases, calculated in our DFT code with r²SCAN at 0 K, and by O₂ at 1000 K and 1 bar, with free energies from CODATA and the NIST-JANAF tables. Any lower form of its own formula is ignored. These energies put the crystal 27 meV per atom above its competing phases of other formulas, which is within the functional's error, so it is taken as level with them, which narrows the chemical potentials' range or fixes them.", "p-type limit: 0.72 eV, counted from the valence-band top into the gap. With the Fermi level there, interstitial Pd (4+) costs nothing. This is with chemical potentials, counted from the elements at 0 K, of −1.06 eV for Pd, −9.69 eV for Ti and −0.14 eV for O, in equilibrium with solid PdO₂ (structure by analogy), solid TiO₂ from the Materials Project and solid Pd₂O₃ from OQMD. By these energies the crystal can't form from O₂ at 1000 K and 1 bar (−1.10 eV for O), so the growth that needs the least of that gas is taken, whether or not it is the best. For p-type doping it is usually the worst. The limit depends on how stable solid PdO₂ and solid Pd₂O₃ really are, for which only a predicted structure was used.", "In that growth, with the Fermi level at the valence-band top, the formation energies, in the order in which the donors would pin it, are −2.87 eV for interstitial Pd (4+), −2.44 eV for interstitial Ti (4+), −1.43 eV for interstitial Pd (3+, spin 1/2), −1.63 eV for Pd on O (4+), −0.33 eV for Pd on O (3+, spin 1/2), 0.22 eV for Ti on O (4+), 0.32 eV for the O vacancy (+, spin 1/2), 1.27 eV for Ti on O (3+, spin 1/2), 1.13 eV for Pd on O (2+) and 2.56 eV for Ti on O (2+). Interstitial Pd (4+) has 6 O at 1.93 to 2.05 Å.", "n-type limit: −0.16 eV, counted from the conduction-band bottom into the gap, and so inside the band. Only with the Fermi level there would the Pd vacancy (4−) cost nothing. By HSE06's edges that is too near the edge to tell whether n-type doping is hindered. This is in the same growth. The limit depends on how stable solid PdO₂ and solid Pd₂O₃ really are, for which only a predicted structure was used.", "In that growth, with the Fermi level at the conduction-band bottom, the formation energies, in the order in which the acceptors would pin it, are 0.64 eV for the Pd vacancy (4−), 1.27 eV for the Ti vacancy (4−), 1.88 eV for the Ti vacancy (3−, spin 1/2), 4.28 eV for O on Pd (4−), 4.11 eV for O on Pd (3−, spin 1/2), 3.13 eV for O on Pd (2−), 3.53 eV for O on Ti (2−) and 4.14 eV for O on Ti (−, spin 1/2). Where a defect costs more at a greater charge, by these energies it never takes that charge with the Fermi level in the gap. Around the Pd vacancy (4−), its 6 nearest O (at first 1.98 to 2.01 Å away) move about 0.1 Å outwards.", "The O vacancy (2+), O on Pd (2+), O on Pd (+), O on Ti (2+), O on Ti (+), Pd on O (6+), Pd on O (5+), Ti on O (6+) and Ti on O (5+) are left out, since each doesn't hold that charge here, and takes electrons from the valence band or from distant atoms. Interstitial O (2−), interstitial O (−), O on Pd (6−), O on Pd (5−), O on Ti (4−), O on Ti (3−), Pd on O (2−), Pd on O (−), Ti on O (2−) and Ti on O (−) are left out, since each doesn't hold that charge here, and gives electrons to the conduction band or to distant atoms. Whether a defect holds a charge was tested only in PBEsol or r²SCAN, so a state that is left out might be held with the Fermi level between r²SCAN's band edge and HSE06's. Both limits lie beyond r²SCAN's own band edges, so such a state could pin the Fermi level sooner. Pd on Ti and Ti on Pd weren't calculated, being neutral at the ions' usual charges. But such an added ion may take another charge, so a limit may be too hopeful. A hole or an electron in a wide orbital that is made of a band's own states is taken to move with that band's edge from r²SCAN to HSE06. The formation energies above include that change, which is 0.80 eV for O on Pd (4−) and 0.40 eV for O on Pd (3−, spin 1/2).", "The remaining notes are on the crystal's structure and ground state.", "In our tests on compounds of Rh, Ir, Pd, Pt or Au with oxygen or a halogen, so narrow a gap in r²SCAN was typically 45 to 65% narrower than HSE06's, which may itself be too wide."]}, "run_times": {"this_property": ["Our DFT code, r²SCAN single point (12 atoms, 72 k-points): 9 s on 4 vCPUs (Intel Xeon).", "Our DFT code, HSE06 single point with band energies (12 atoms, 5×5×5 k-mesh, bands at 5 k-points): 54 s on 16 vCPUs (Intel Xeon).", "Our DFT code, r²SCAN single point with band energies (12 atoms, 192 k-points, bands at 4 k-points): 11 s on 4 vCPUs (Intel Xeon).", "Our DFT code, r²SCAN DFPT Γ-point phonons, permittivity and Born charges with their ground state (12 atoms, 192 k-points, further k-points of its own for the field's response): 56 s on 16 vCPUs (Intel Xeon).", "pydefect, finite-size charge corrections, 88 runs: 2 to 3 s each on 4 vCPUs, summing to 3.1 min.", "Its runs, timed or not, include those on the perfect crystal, and any on an element, but not those behind its hull of competing phases."]}}